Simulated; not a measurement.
{"material": "amorphous SiO₂/largely crystalline HfO₂ with an oxide layer of 75% Ca and 25% P", "family": "dipole layers between amorphous silica and largely crystalline hafnia", "design": {"dopant": "P", "codopant": "Ca", "share": 75}, "added_cations_1e14_per_cm2": {"Ca": 5.44, "P": 1.81}, "method": "Learned potentials made this structure. NEP89 quenched the two films, and PET-MAD relaxed them, and then, with every mass set to 25 u, melted the middle of the stack at 5000 K, held it at 3200 K for 4.5 ps, cooled it to 1400 K in 9 ps and then to 100 K, and relaxed it. r²SCAN at 500 eV (PAW, Γ point, dipole correction) then relaxed it for up to 12 steps, towards 0.12 eV/Å. Atoms tagged 0 stayed where the potentials put them, and those tagged 2 moved as one body. The undoped stacks' and crystalline oxides' values were calculated beforehand in the DFT code, with the same PAW files. A threshold shift is the vacuum step of a blank, which is the same stack with a layer of HfO₂, less this stack's. In trials with P alone, no chain of bonds joined the silica to the hafnia in 3 of 16 cells. The shift of such a cell is that of two separate faces with the oxide between them, and not of a bonded gate stack.", "check_against_measurements": "This method missed its check: for six elements, differences between mean shifts were 0.32 V off, where 0.25 was allowed and predicting no change gives 0.44. That supports a large change's direction, and not its size. The other quantities are unchecked. No measured shift was compared for Ca. No measured shift was compared for P.", "limits": "There is no silicon channel, gate metal or fixed charge, and the layer was put at the interface by hand. The potentials have no explicit long-range electrostatics. PET-MAD's energies favour large dipoles more than r²SCAN's do, so it probably exaggerates differences between layers. The slab's free faces can set its gap. The melt's height is fixed by an assumed volume for each oxide, which the added thickness mostly repeats.", "note": "This is one small glass. Its step scatters from glass to glass by 0.6 to 1.2 V, depending on the layer, so only the mean of many is a prediction. A state's shares are as the DFT code divides it among the atoms, and another division would give other shares.", "zero_of_the_shifts": "The blank only adds HfO₂ to HfO₂, which should shift nothing, yet its vacuum step lies 0.26 ± 0.05 V from that of the stack with no layer, for an unknown cause. So the zero of these shifts is unsure by about that much, and those from the blank were mostly more negative than the measured ones.", "threshold_shift_of_all_cells_V": {"mean": -0.69, "standard_error": 0.088, "cells": 128, "mean_from_the_stack_with_no_layer": -0.425}, "r2SCAN": {"vacuum_step_hafnia_less_silica_eV": -1.465, "slab_gap_eV": 3.732, "highest_filled_state_shares": {"Si": 0.04, "O": 0.95, "Hf": 0.0, "Ca": 0.01, "P": 0.0}, "lowest_empty_state_shares": {"Si": 0.0, "O": 0.45, "Hf": 0.54, "Ca": 0.01, "P": 0.0}, "threshold_shift_V": -0.388, "largest_force_left_eV_per_angstrom": 0.085, "dopants": {"Ca": {"effective_coordination_number": 4.04, "oxygen_bond_angstrom": 2.307, "share_of_its_oxygens_on_Si": 0.62, "share_of_its_oxygens_on_Hf": 0.38}, "P": {"effective_coordination_number": 3.96, "oxygen_bond_angstrom": 1.538, "share_of_its_oxygens_on_Si": 0.0, "share_of_its_oxygens_on_Hf": 0.75}}, "Si_O_Si_bridges": 42, "oxygens_on_one_Si": 12, "O_O_bonds": 0}, "structure_from_the_learned_potentials": {"cell_angstrom": [10.5, 10.5, 29.0], "elements": "Si Si Si O O O O O Si O O O O O O O O O Si O Si O O O Si O O O O O Si O Si O O Si Si O Si Si Si O O O Si O O O Si O O Si O Si Si O O O O O O O O Si O O O Si Si O Si Si Hf O O Hf Hf O Hf O O O O O O Hf O Hf O Hf Hf O O Hf Hf O O O O Hf O O Hf O O O O Hf Hf Hf O Hf O O O O O Hf O O O O O Hf O Hf Hf O Hf O O O Hf O Hf O O O O O Hf O O O O Ca O Ca O Ca O O O O O Ca P P O O Ca Ca O", "tags": "1010001100100101101101001010101101011000111101100110110100011001010110001221222122211212222212121222111211211122111121211121212211112222212111211111111111111111111", "positions_angstrom": [[5.72, 7.591, 11.33], [5.356, 6.507, 5.857], [5.567, 1.514, 9.209], [4.18, 5.397, 5.696], [1.628, 4.806, 5.625], [1.114, 8.47, 7.791], [4.782, 2.357, 10.352], [5.658, 0.925, 14.921], [8.049, 5.33, 6.069], [6.78, 2.412, 8.522], [0.32, 10.188, 12.843], [6.089, 2.103, 6.005], [2.906, 4.525, 7.92], [3.278, 0.816, 11.964], [0.042, 10.028, 5.992], [8.382, 3.51, 11.62], [4.623, 5.199, 9.883], [6.75, 5.894, 5.264], [3.262, 5.522, 9.165], [4.682, 9.022, 14.348], [1.043, 8.726, 6.199], [5.47, 8.025, 9.779], [2.514, 9.02, 5.64], [9.442, 9.755, 8.325], [0.692, 1.934, 9.397], [4.476, 9.098, 7.543], [4.348, 7.525, 12.191], [7.927, 3.803, 6.577], [2.424, 7.774, 14.074], [8.487, 1.21, 6.774], [9.579, 3.991, 10.696], [2.268, 1.922, 9.678], [0.017, 8.71, 8.949], [0.228, 4.404, 11.804], [3.513, 2.834, 5.983], [3.253, 2.044, 10.998], [10.32, 10.288, 11.374], [0.571, 7.324, 5.539], [4.574, 1.642, 6.356], [4.758, 7.742, 8.377], [7.147, 1.054, 14.253], [10.427, 1.2, 10.613], [6.385, 0.348, 10.031], [7.044, 0.848, 12.628], [0.358, 5.767, 5.978], [10.433, 3.354, 9.478], [0.584, 9.211, 10.366], [5.62, 6.753, 7.44], [9.351, 6.058, 8.503], [1.976, 5.44, 10.178], [8.83, 5.151, 9.75], [4.083, 9.208, 5.962], [2.773, 3.406, 11.754], [1.849, 4.718, 11.613], [9.804, 0.37, 7.196], [9.653, 7.402, 9.353], [4.896, 7.964, 5.238], [0.142, 5.61, 7.598], [4.504, 1.344, 7.961], [8.707, 9.873, 11.191], [9.318, 7.866, 16.541], [0.369, 1.413, 7.901], [4.37, 0.25, 5.539], [4.076, 7.62, 13.805], [9.456, 5.36, 5.242], [2.218, 5.633, 12.856], [3.315, 7.041, 8.544], [1.274, 6.557, 13.825], [7.129, 10.322, 11.4], [8.207, 6.273, 7.389], [3.06, 4.377, 6.297], [7.349, 2.369, 6.986], [8.873, 10.035, 16.679], [9.847, 5.21, 23.706], [6.351, 8.017, 23.761], [5.148, 5.492, 16.213], [1.101, 9.168, 23.33], [9.849, 10.46, 23.707], [8.098, 3.918, 23.335], [5.133, 3.101, 19.161], [1.099, 7.699, 21.94], [1.098, 5.174, 21.748], [2.848, 5.211, 23.701], [2.707, 1.215, 20.129], [8.321, 1.236, 17.829], [2.849, 1.335, 22.231], [1.554, 8.598, 19.211], [8.101, 9.168, 23.334], [6.346, 2.768, 23.762], [6.348, 1.332, 22.237], [1.099, 3.919, 23.329], [8.097, 2.447, 21.948], [6.52, 1.066, 20.024], [2.85, 6.585, 22.232], [8.019, 5.564, 19.567], [4.608, 10.424, 21.749], [2.569, 4.237, 18.748], [2.85, 8.021, 23.757], [4.604, 5.175, 21.75], [4.6, 3.918, 23.332], [7.291, 9.49, 17.89], [9.831, 9.481, 18.594], [3.402, 7.804, 18.524], [8.1, 7.698, 21.945], [9.678, 6.716, 20.059], [4.292, 8.554, 16.898], [8.098, 5.171, 21.751], [1.644, 4.889, 16.873], [6.74, 2.612, 18.038], [4.573, 0.75, 19.451], [4.602, 7.699, 21.943], [9.847, 1.332, 22.234], [6.24, 6.086, 20.131], [4.64, 6.119, 18.024], [6.811, 7.655, 15.895], [3.512, 4.446, 16.095], [8.098, 10.422, 21.752], [8.185, 0.022, 19.486], [6.348, 5.209, 23.709], [0.023, 5.303, 18.105], [0.976, 5.618, 15.127], [9.905, 1.104, 20.113], [1.098, 10.424, 21.747], [1.076, 10.493, 19.597], [9.852, 8.02, 23.758], [5.69, 9.558, 16.067], [4.603, 9.168, 23.332], [1.097, 2.447, 21.94], [0.119, 7.349, 18.333], [5.23, 0.936, 17.529], [4.187, 9.405, 19.362], [6.132, 3.767, 16.531], [6.35, 6.582, 22.235], [4.6, 2.449, 21.942], [9.848, 6.583, 22.233], [6.35, 10.458, 23.71], [2.85, 10.461, 23.7], [7.731, 10.161, 15.056], [2.847, 2.771, 23.755], [3.105, 6.519, 20.138], [4.286, 4.914, 19.619], [1.874, 6.913, 17.392], [9.85, 2.77, 23.759], [8.03, 3.7, 19.082], [8.344, 5.786, 15.284], [8.78, 7.539, 11.849], [4.735, 6.337, 14.503], [9.082, 4.07, 13.886], [10.407, 6.995, 13.147], [4.256, 2.309, 15.875], [10.463, 0.574, 15.98], [8.004, 2.329, 14.607], [6.567, 8.891, 11.892], [6.78, 6.402, 11.535], [2.347, 1.129, 15.501], [6.451, 4.382, 10.584], [8.08, 6.871, 16.28], [1.17, 1.419, 16.43], [1.512, 0.95, 17.866], [7.818, 6.306, 17.699], [0.704, 3.835, 19.796], [2.384, 10.208, 13.597], [0.874, 2.924, 16.483]]}, "structure_after_r2SCAN": {"cell_angstrom": [10.5, 10.5, 29.0], "elements": "Si Si Si O O O O O Si O O O O O O O O O Si O Si O O O Si O O O O O Si O Si O O Si Si O Si Si Si O O O Si O O O Si O O Si O Si Si O O O O O O O O Si O O O Si Si O Si Si Hf O O Hf Hf O Hf O O O O O O Hf O Hf O Hf Hf O O Hf Hf O O O O Hf O O Hf O O O O Hf Hf Hf O Hf O O O O O Hf O O O O O Hf O Hf Hf O Hf O O O Hf O Hf O O O O O Hf O O O O Ca O Ca O Ca O O O O O Ca P P O O Ca Ca O", "tags": "1010001100100101101101001010101101011000111101100110110100011001010110001221222122211212222212121222111211211122111121211121212211112222212111211111111111111111111", "positions_angstrom": [[5.636, 7.649, 11.308], [5.356, 6.507, 5.857], [5.557, 1.522, 9.191], [4.18, 5.397, 5.696], [1.628, 4.806, 5.625], [1.114, 8.47, 7.791], [4.775, 2.367, 10.335], [5.352, 1.172, 14.674], [8.049, 5.33, 6.069], [6.78, 2.412, 8.522], [0.202, 10.24, 12.851], [6.089, 2.103, 6.005], [2.906, 4.525, 7.92], [3.135, 0.815, 11.796], [0.042, 10.028, 5.992], [8.33, 3.607, 11.663], [4.582, 5.212, 9.903], [6.75, 5.894, 5.264], [3.237, 5.524, 9.158], [4.408, 9.22, 14.164], [1.043, 8.726, 6.199], [5.513, 8.046, 9.741], [2.514, 9.02, 5.64], [9.442, 9.755, 8.325], [0.64, 1.997, 9.376], [4.476, 9.098, 7.543], [4.187, 7.683, 12.022], [7.927, 3.803, 6.577], [2.212, 7.884, 13.887], [8.487, 1.21, 6.774], [9.527, 4.017, 10.708], [2.217, 2.16, 9.621], [0.017, 8.71, 8.949], [0.252, 4.295, 11.768], [3.513, 2.834, 5.983], [3.218, 2.108, 10.928], [10.263, 10.314, 11.363], [0.571, 7.324, 5.539], [4.574, 1.642, 6.356], [4.758, 7.742, 8.377], [6.873, 1.273, 14.076], [10.474, 1.22, 10.617], [6.334, 0.31, 9.949], [6.885, 0.981, 12.468], [0.358, 5.767, 5.978], [10.238, 3.334, 9.42], [0.534, 9.217, 10.381], [5.62, 6.753, 7.44], [9.351, 6.058, 8.503], [1.935, 5.42, 10.148], [8.815, 5.23, 9.801], [4.083, 9.208, 5.962], [2.843, 3.453, 11.783], [1.842, 4.708, 11.59], [9.804, 0.37, 7.196], [9.638, 7.418, 9.32], [4.896, 7.964, 5.238], [0.142, 5.61, 7.598], [4.504, 1.344, 7.961], [8.645, 9.947, 11.142], [8.973, 8.152, 16.339], [0.369, 1.413, 7.901], [4.37, 0.25, 5.539], [3.865, 7.791, 13.62], [9.456, 5.36, 5.242], [2.154, 5.668, 12.816], [3.315, 7.041, 8.544], [1.111, 6.637, 13.623], [7.064, 10.357, 11.341], [8.207, 6.273, 7.389], [3.06, 4.377, 6.297], [7.349, 2.369, 6.986], [8.577, 10.341, 16.485], [9.464, 5.481, 23.483], [5.967, 8.288, 23.538], [4.909, 5.792, 16.065], [0.717, 9.439, 23.107], [9.466, 10.731, 23.484], [7.714, 4.188, 23.112], [4.8, 3.414, 18.948], [0.716, 7.969, 21.717], [0.714, 5.445, 21.525], [2.464, 5.481, 23.479], [2.297, 1.561, 19.918], [7.975, 1.504, 17.621], [2.466, 1.605, 22.009], [1.16, 8.847, 19.007], [7.718, 9.438, 23.112], [5.962, 3.038, 23.539], [5.965, 1.602, 22.014], [0.715, 4.189, 23.107], [7.713, 2.718, 21.725], [6.136, 1.33, 19.794], [2.466, 6.855, 22.009], [7.658, 5.827, 19.371], [4.224, 10.694, 21.526], [2.248, 4.506, 18.565], [2.466, 8.291, 23.534], [4.221, 5.445, 21.527], [4.216, 4.189, 23.109], [6.929, 9.776, 17.675], [9.475, 9.768, 18.386], [3.021, 8.107, 18.301], [7.716, 7.968, 21.723], [9.291, 7.002, 19.842], [3.92, 8.879, 16.691], [7.715, 5.442, 21.529], [1.372, 5.158, 16.713], [6.404, 2.883, 17.836], [4.166, 1.103, 19.208], [4.218, 7.969, 21.721], [9.463, 1.603, 22.012], [5.882, 6.381, 19.909], [4.312, 6.456, 17.835], [6.449, 7.894, 15.76], [3.246, 4.762, 15.95], [7.715, 10.693, 21.529], [7.803, 0.282, 19.274], [5.965, 5.479, 23.486], [-0.273, 5.556, 17.931], [0.664, 5.758, 14.928], [9.541, 1.371, 19.889], [0.714, 10.694, 21.525], [0.718, 10.754, 19.382], [9.469, 8.29, 23.535], [5.368, 9.842, 15.902], [4.219, 9.439, 23.11], [0.713, 2.718, 21.718], [-0.241, 7.601, 18.124], [4.871, 1.253, 17.296], [3.684, 9.778, 19.118], [5.853, 4.049, 16.332], [5.967, 6.852, 22.013], [4.216, 2.72, 21.719], [9.465, 6.854, 22.01], [5.966, 10.729, 23.488], [2.467, 10.732, 23.477], [7.41, 10.387, 14.896], [2.464, 3.041, 23.533], [2.737, 6.81, 19.914], [3.953, 5.228, 19.41], [1.518, 7.195, 17.159], [9.466, 3.04, 23.536], [7.68, 3.964, 18.894], [8.04, 6.097, 15.052], [8.642, 7.538, 11.617], [4.557, 6.524, 14.31], [8.982, 4.262, 13.9], [10.29, 6.996, 12.831], [3.985, 2.642, 15.567], [10.168, 0.865, 15.779], [7.71, 2.551, 14.465], [6.519, 8.932, 11.876], [6.64, 6.43, 11.576], [2.064, 1.433, 15.289], [6.36, 4.385, 10.691], [7.754, 7.146, 16.077], [0.89, 1.684, 16.23], [1.248, 1.16, 17.64], [7.519, 6.531, 17.48], [0.38, 4.026, 19.578], [2.274, 10.351, 13.532], [0.575, 3.184, 16.326]]}, "run_times": ["melt and quench of 2 cells with the learned potential PET-MAD, 64 runs (163 atoms): 2,156 to 5,299 s each on 4 vCPUs (AMD EPYC, Intel Xeon).", "r²SCAN relaxation, 128 runs (163 atoms): 114 to 1,486 s each on 16 vCPUs (AMD EPYC, Intel Xeon).", "HSE06 single point, 4 runs (163 atoms): 415 to 686 s each on 16 vCPUs (AMD EPYC, Intel Xeon)."]}